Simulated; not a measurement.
{"formula": "La2NbO5", "space_group": "Pnma", "property": "magnetic moments under pressure", "method": {"name": "r²SCAN, from cells of slightly less and more volume with the shape and atoms relaxed, at 0 K", "program": "dft", "known_error": "In our tests of r²SCAN on three strongly magnetic metals, the net moment's fall with pressure was within 12% of the measured one in two of them, but three times too small in YFe₂, and in 29 crystals whose d ln m/d ln V was 1 or more, another meta-GGA found no magnetic order in half, and typically differed by a factor of two in the rest."}, "notes": ["The remaining notes are on the crystal's structure and ground state.", "Without a U, r²SCAN can turn an insulating oxide or halide with moments into a metal.", "r²SCAN can give a metal moments that are too large, or that the real one lacks, and can choose the wrong order."], "caution": "Some of these results are doubtful; see the notes after them.", "structure": {"cell": {"a": 11.217, "b": 3.98, "c": 11.443}, "sites": [["La", "4c", 0.0984, 0.25, 0.2218], ["La", "4c", 0.1278, 0.25, 0.5717], ["Nb", "4c", 0.1832, 0.25, 0.881], ["O", "4c", 0.0397, 0.25, 0.7915], ["O", "4c", 0.2333, 0.25, 0.0442], ["O", "4c", 0.2633, 0.25, 0.3826], ["O", "4c", 0.2818, 0.25, 0.7382], ["O", "4c", 0.4969, 0.25, 0.0964]], "relaxed_in": "r²SCAN", "starting_structure": "a calculated one from the Alexandria database"}, "values": {"log_moment_slope_with_log_volume": 0.07, "hydrostatic_bulk_modulus_GPa": 118}, "ground_state": {"method": "r²SCAN", "program": "dft", "energy_above_hull_meV_per_atom": 91, "magnetic_order": "ferromagnetic", "kind_of_order_is_decided_in_this_method": false}, "notes_on_the_results": {"notes": ["With 2% less and more volume (steps of 0.02 in ln V), and the shape and atoms relaxed, in the same magnetic order, the pressure changes by +2.51 and −2.22 GPa, which is a bulk modulus of 118 GPa. Each 1% of volume changes a by 0.40%, b by 0.24% and c by 0.36%.", "The integral of the spin density's size, which is 0.13 μB per atom, changes by −0.13% when squeezed and by +0.13% when stretched, so d ln m/d ln V is 0.07. The net moment doesn't change.", "Its elastic constants didn't settle whether the structure is mechanically stable, and these results are for it with its symmetry kept.", "The remaining notes are on the crystal's structure and ground state.", "The magnetic order is undecided, since the lowest states are too close to rank with confidence."]}, "run_times": {"this_property": ["r²SCAN relaxation in a fixed cell, 6 runs (32 atoms, 162 k-points, spin-polarised): from 98 s (4 steps) to 3.4 min (6 steps) on 16 vCPUs (AMD EPYC), summing to 15 min."]}}